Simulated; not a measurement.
{"kind": "a ferroelectric domain wall in a random alloy", "material": "Al₀.₇₅₀Yb₀.₂₅₀N", "phase": "wurtzite (P6₃mc), whose non-polar parent has flat hexagonal layers. That phase is assumed, and needn't be the stable one, nor switch in practice", "condition": "on its own relaxed lattice", "wall": "180° wall on (10-10), the zigzag inversion boundary IDB*", "method": "Plane-wave PAW DFT at 0 K, with no applied field and no zero-point energy, in our DFT code, whose builds are named with the runs below. The main method is r²SCAN+rVV10, on whose forces the structures were relaxed. The periodic cell has 216 sites and two walls, and is 26 Å long. It holds one random arrangement (number 1), with the guests spread evenly over the planes, and its lattice is the single domain's, relaxed in the host's shape. The wall's energy is the mean of four walls, from two cells in which the domains have changed places, so that the alloy's local preference for either domain cancels. One wall was then put at four places, 2.8 Å apart, which climbing elastic bands join, with the wall held flat, so that all the rows of atoms in one plane reverse together. A wall that moves row by row meets lower barriers. The learned potential PET-MAD proposed starts and steps. It relaxed 6 shaken copies of each single domain, 11 of each place of the wall and several starting paths for each band, and DFT tried the lowest. A copy of a single domain in which a row had reversed wasn't counted, though in a rich alloy one can be lower. The values in r²SCAN, PBEsol, LDA and HSE06 are single points on the main method's structures, stretched as each one's lattice of the pure host is, which tend to agree better than separate relaxations would. In a rich alloy the pure host's stretch leaves the other methods under stress. VASP 6.6.1 repeated the main method's points, with its own PAW potentials at 600 eV. Our DFT code's energies are on a shifted 2×2×1 k-mesh, at a cutoff of 540 eV (510 in HSE06). Its search for lower electronic states was on for each of those points, which were closed shells, without spin. Yb's 4f shell is held in the core, as in a 3+ ion.", "numerical_checks": "One arrangement in a small cell is only a sample. Along one series of AlScN the wall's energy strayed from a smooth trend by up to about 20%. Barriers hold only for the cell that is named, since in AlN eight lone defects' effects on one changed by 100% of their mean size, on average, in a cell of twice the area.", "series": ["The 180° wall on (10-10), the zigzag inversion boundary IDB*, in AlN alloyed with Yb, in arrangement 1, changing the share of its Al that is replaced", "The 180° wall on (10-10), the zigzag inversion boundary IDB*, in AlN with about 25% of its Al replaced, in arrangement 1, changing the guests"], "lab_check": "No measured barrier or binding energy was found, nor any directly measured wall energy, so those are unchecked. The main method met five of six marks on walls' structure and gap, which were set beforehand. At GaN's (10-10) wall one domain's Ga layers lie 7.5 pm along c from the other's N layers, against a measured 8 ± 1 (7% less), and the wall expands by 4.7 pm, against 0 ± 4, which is the miss (1.7% of the planes' spacing; Labat et al., doi:10.1021/acsnano.5b03857). That plane is lower than (11-20), as is seen. The gap there is unchanged within 0.4%, where luminescence suggests a fall of 0.55% (arXiv:1607.04036). That met its mark only barely, so small changes of a gap shouldn't be trusted. In GaN with 31% Sc, the steps between facing columns are 2% larger for the metals, and 15% smaller for N, than those imaged in a film that its authors modelled at that share (arXiv:2312.08645).", "wall_energy_mJ_per_m2": {"r²SCAN+rVV10": 139, "r²SCAN": 131, "PBEsol": 132, "LDA": 139, "HSE06": 128, "r²SCAN+rVV10 in VASP": 132}, "mean_barrier_of_the_three_steps_in_both_directions_mJ_per_m2": {"r²SCAN+rVV10": 408, "r²SCAN": 408, "PBEsol": 370, "LDA": 388, "HSE06": 408, "r²SCAN+rVV10 in VASP": 409}, "agreement": "The methods agree on the sign of the wall's energy, and span 8% of the largest value. The methods agree on the sign of the mean barrier to one step of the wall, and span 9% of the largest value.", "frame": "The wall lies in the xy plane, with the domain A above it and B below, and a step moves it upwards, so that B grows. From the non-polar parent, A's cations are shifted against its anions towards +x, and B's towards −x, and at a 90° wall both towards +z as well. A row is a line of atoms along x.", "steps": [{"band": 1, "cations_in_the_rows_that_reverse": {"Al": 9, "Yb": 3}, "barrier_upwards_and_downwards_eV": {"r²SCAN+rVV10": [2.267, 3.372], "r²SCAN": [2.29, 3.379], "PBEsol": [2.069, 3.075], "LDA": [2.122, 3.156], "HSE06": [2.278, 3.411], "r²SCAN+rVV10 in VASP": [2.291, 3.365]}}, {"band": 2, "cations_in_the_rows_that_reverse": {"Al": 9, "Yb": 3}, "barrier_upwards_and_downwards_eV": {"r²SCAN+rVV10": [2.816, 2.461], "r²SCAN": [2.824, 2.47], "PBEsol": [2.576, 2.231], "LDA": [2.645, 2.29], "HSE06": [2.834, 2.465], "r²SCAN+rVV10 in VASP": [2.81, 2.454]}}, {"band": 3, "cations_in_the_rows_that_reverse": {"Al": 9, "Yb": 3}, "barrier_upwards_and_downwards_eV": {"r²SCAN+rVV10": [2.584, 1.72], "r²SCAN": [2.569, 1.71], "PBEsol": [2.364, 1.566], "LDA": [2.449, 1.645], "HSE06": [2.558, 1.645], "r²SCAN+rVV10 in VASP": [2.573, 1.737]}}], "in_r²SCAN+rVV10": {"lattice_Å": {"a": 3.273, "c": 5.07}, "shift_between_the_domains_as_a_share_of_the_pure_host's": 0.937, "wall's_area_in_the_cell_Å2": 99.6, "pure_host's_wall_energy_mJ_per_m2": 257, "bonds_and_charges": {"about": "An ion's neighbours are the counter-ions within 1.27 times the mean of its three shortest bonds.", "in_a_single_domain": {"Al": {"ions_by_number_of_neighbours": {"4": 81}, "shortest_mean_longest_bond_Å": [1.825, 1.917, 2.064], "least_and_most_Bader_charge": [2.48, 2.5]}, "N": {"least_and_most_Bader_charge": [-2.5, -1.98]}, "Yb": {"ions_by_number_of_neighbours": {"4": 21, "5": 6}, "shortest_mean_longest_bond_Å": [2.091, 2.203, 2.732], "least_and_most_Bader_charge": [1.88, 1.97]}}, "within_2.9_Å_of_the_walls": {"Al": {"ions_by_number_of_neighbours": {"4": 36}, "shortest_mean_longest_bond_Å": [1.83, 1.907, 2.079], "least_and_most_Bader_charge": [2.48, 2.5]}, "N": {"least_and_most_Bader_charge": [-2.5, -2.18]}, "Yb": {"ions_by_number_of_neighbours": {"4": 8, "5": 4}, "shortest_mean_longest_bond_Å": [2.111, 2.219, 2.63], "least_and_most_Bader_charge": [1.89, 1.97]}}}}, "gap_on_the_k-mesh,_which_misses_Γ,_in_a_single_domain_and_with_the_walls_eV": {"r²SCAN+rVV10": [3.96, 3.95], "HSE06": [4.78, 4.77]}, "structure_in_r²SCAN+rVV10": {"about": "The atoms within 2.9 Å of the plane where the domains were joined, in Å.", "cell": [[10.14, 0.0, 0.0], [0.0, 9.819, 0.0], [-0.041, 1.546, 25.478]], "atoms": ["Al -0.396 6.406 -1.876", "N 2.877 6.719 -1.848", "Al -0.336 -0.031 -1.990", "N 2.540 -0.071 -1.847", "Al -0.343 3.440 -1.918", "N 2.931 3.081 -2.015", "Al 4.774 6.523 -1.835", "N 7.864 6.261 -1.945", "Yb 4.743 0.021 -1.790", "N 7.887 0.174 -1.972", "Al 4.785 3.243 -1.919", "N 7.879 3.330 -1.926", "Al 2.061 8.147 -0.992", "N 0.011 8.138 -0.936", "Al 2.093 1.646 -1.180", "N 0.197 1.687 -1.419", "Yb 2.497 4.848 -0.820", "N 0.227 4.918 -0.829", "Yb 7.579 8.156 -0.894", "N 5.371 7.995 -0.839", "Al 7.377 1.737 -1.052", "N 5.507 1.835 -0.913", "Al 7.148 4.798 -1.027", "N 5.122 4.876 -0.975", "Al 0.297 8.101 1.037", "N 2.196 8.013 0.863", "Yb -0.006 1.691 0.798", "N 2.200 1.859 0.683", "Al 0.400 4.974 1.116", "N 2.297 4.925 1.373", "Al 5.423 8.196 1.043", "N 7.301 8.342 1.261", "Al 5.520 1.679 0.928", "N 7.598 1.655 0.927", "Al 5.294 4.841 0.936", "N 7.172 4.643 0.832", "Yb 2.705 9.895 1.850", "N -0.228 9.661 2.026", "Al 2.818 3.193 1.850", "N -0.322 3.488 1.963", "Al 2.888 6.608 1.935", "N -0.162 6.555 1.960", "Al 7.936 9.902 1.978", "N 4.907 9.894 1.826", "Al 7.961 3.305 1.863", "N 4.720 3.206 1.684", "Yb 7.822 6.388 1.924", "N 4.853 6.548 1.882"]}, "run_times": ["r²SCAN+rVV10 relaxation of the unit cell in our DFT code, with starts or steps proposed by the learned potential PET-MAD, and its Berry phases (4 atoms): 26 s on 8 vCPUs (AMD EPYC).", "r²SCAN+rVV10 relaxations and elastic bands of a clean wall in our DFT code, with starts or steps proposed by the learned potential PET-MAD (36 atoms): 259 s on 8 vCPUs (AMD EPYC).", "r²SCAN+rVV10 single points in our DFT code, with a search for lower electronic states (36 atoms): 39 s on 8 vCPUs (AMD EPYC).", "r²SCAN+rVV10 relaxations of the alloy's two single domains, in our DFT code, with starts or steps proposed by the learned potential PET-MAD (216 atoms): 412 s on 16 vCPUs (AMD EPYC).", "r²SCAN+rVV10 relaxations of the alloy with the wall at one place, in our DFT code, with starts or steps proposed by the learned potential PET-MAD, 5 runs (216 atoms): 218 to 381 s each on 16 vCPUs (AMD EPYC).", "r²SCAN+rVV10 elastic bands of one step of the wall, in our DFT code, with starts or steps proposed by the learned potential PET-MAD, 3 runs (216 atoms): 1,593 to 3,095 s each on 16 vCPUs (AMD EPYC).", "r²SCAN+rVV10 single points in our DFT code, with a search for lower electronic states (216 atoms): 1,260 s on 16 vCPUs (AMD EPYC).", "r²SCAN relaxation of the unit cell in our DFT code, with starts or steps proposed by the learned potential PET-MAD, and its Berry phases (4 atoms): 22 s on 8 vCPUs (AMD EPYC).", "r²SCAN single points in our DFT code, with a search for lower electronic states (216 atoms): 944 s on 16 vCPUs (AMD EPYC).", "PBEsol relaxation of the unit cell in our DFT code, with starts or steps proposed by the learned potential PET-MAD, and its Berry phases (4 atoms): 20 s on 8 vCPUs (AMD EPYC).", "PBEsol single points in our DFT code, with a search for lower electronic states (216 atoms): 714 s on 16 vCPUs (AMD EPYC).", "LDA relaxation of the unit cell in our DFT code, with starts or steps proposed by the learned potential PET-MAD, and its Berry phases (4 atoms): 17 s on 8 vCPUs (AMD EPYC).", "LDA single points in our DFT code, with a search for lower electronic states (216 atoms): 1,023 s on 16 vCPUs (Intel Xeon).", "HSE06 relaxation of the unit cell in our DFT code, with starts or steps proposed by the learned potential PET-MAD (4 atoms): 19 s on 8 vCPUs (AMD EPYC).", "HSE06 single points in our DFT code, with a search for lower electronic states (216 atoms): 150 s on one H100."]}